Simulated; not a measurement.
{"material": "amorphous Hf₄₈Y₂₀Al₁₇La₁₅ oxide", "nominal_atomic_percent": {"Al": 6.2, "Hf": 17.52, "La": 5.47, "O": 63.5, "Y": 7.3}, "how_its_cells_were_made": "The learned potential PET-MAD-S 1.6 cooled 6 melts of about 99 atoms (starting temperature 4200 to 4500 K) at 93 to 99 K/ps, with its pressure corrected to DFT's, to 45% of their starting temperature, and then to 300 K in a few ps. VASP, in r²SCAN+rVV10 without spin, then relaxed each glass's atoms and volume at 0 K. Springs kept the hot anions from pairing. So fast a quench leaves more disorder than a real glass has, and the composition may really crystallise or unmix.", "cell": "Number 4 of 6. One cell's values scatter about the glass's.", "atoms_in_the_cell": {"Al": 6, "Hf": 18, "La": 5, "O": 63, "Y": 7}, "structure": {"method": "A learned potential's quench, last relaxed in r²SCAN+rVV10 by our DFT code.", "cubic_cell_side_angstrom": 10.936, "positions_angstrom": {"Al": [[10.09, 1.85, 8.33], [10.67, 5.96, 8.1], [3.88, 7.15, 0.21], [8.04, 2.12, 6.77], [5.12, 5.52, 9.2], [10.09, 0.33, 0.1]], "Hf": [[4.3, 10.58, 9.76], [5.0, 6.37, 3.09], [9.12, 10.65, 5.44], [3.39, 8.54, 4.86], [3.32, 5.4, 6.39], [4.62, 10.36, 2.5], [5.2, 2.99, 7.27], [9.62, 9.24, 8.36], [2.45, 2.3, 8.77], [0.52, 7.98, 10.71], [0.22, 4.41, 5.44], [3.96, 3.84, 1.07], [0.32, 7.74, 5.76], [7.41, 7.9, 5.32], [2.05, 1.18, 0.97], [7.28, 4.25, 1.37], [7.92, 4.98, 7.83], [7.71, 10.49, 2.51]], "La": [[5.73, 10.89, 5.89], [7.06, 1.68, 9.96], [5.74, 8.25, 8.12], [2.37, 1.78, 4.6], [10.68, 4.24, 10.72]], "O": [[10.88, 6.07, 4.38], [8.62, 3.19, 0.42], [7.26, 3.64, 6.29], [4.22, 8.53, 10.08], [8.11, 3.62, 3.08], [7.71, 1.29, 5.21], [9.27, 5.42, 9.18], [6.01, 0.77, 3.09], [1.12, 5.94, 6.8], [0.07, 1.76, 0.68], [4.2, 8.39, 2.98], [5.36, 6.93, 1.23], [10.93, 2.7, 4.48], [4.95, 4.49, 5.77], [3.39, 3.84, 7.83], [4.09, 10.07, 7.79], [2.18, 8.37, 6.44], [10.81, 7.44, 1.67], [4.33, 6.38, 7.86], [3.99, 5.44, 10.52], [6.18, 9.6, 1.55], [4.49, 1.72, 9.0], [9.76, 0.37, 9.29], [1.47, 0.39, 2.74], [4.71, 1.97, 5.55], [9.43, 8.23, 4.72], [6.16, 4.18, 8.67], [9.15, 8.43, 10.05], [3.72, 10.51, 4.45], [10.05, 7.49, 7.41], [0.47, 2.86, 8.8], [6.46, 6.63, 9.59], [3.76, 0.0, 0.83], [6.59, 1.44, 7.57], [6.96, 6.7, 3.81], [3.21, 2.34, 2.26], [0.63, 6.28, 9.64], [7.37, 6.67, 6.87], [2.17, 4.05, 5.27], [2.03, 1.33, 7.02], [0.26, 9.99, 0.6], [7.39, 9.79, 4.46], [2.47, 3.0, 10.82], [1.43, 8.31, 3.96], [2.24, 0.46, 9.72], [9.79, 4.76, 6.85], [9.59, 0.15, 3.5], [6.27, 10.35, 9.71], [9.65, 1.25, 6.74], [8.61, 8.74, 2.11], [8.55, 0.51, 0.93], [0.02, 4.55, 2.08], [0.61, 9.09, 9.01], [5.78, 3.22, 0.39], [3.5, 6.5, 4.61], [5.58, 4.39, 2.68], [3.35, 5.39, 2.16], [5.38, 8.42, 5.67], [10.82, 9.8, 6.36], [8.6, 2.81, 8.43], [2.24, 7.52, 0.75], [8.09, 6.02, 1.14], [8.03, 9.53, 6.96]], "Y": [[6.31, 3.05, 4.32], [1.86, 10.19, 7.65], [9.93, 2.49, 2.59], [1.5, 6.3, 2.66], [0.07, 9.55, 2.71], [9.17, 6.65, 2.88], [7.25, 7.94, 0.36]]}}, "density": {"method": "The volume that VASP's r²SCAN+rVV10 gave after the learned potential's quench.", "known_error": "It was 4% from the measured density (root mean square) in 45 oxide glasses and dense films.", "g_per_cm3": 7.24}, "thermal_conductivity": {"method": "Calculated by the harmonic theory of Allen and Feldman, in r²SCAN+rVV10 without spin, by our plane-wave PAW DFT code. That relaxed the cell's atoms again at its volume, to 0.003 eV/Å, and found its force constants by perturbation theory, at 500 eV and Γ. They were interpolated to 4×4×4 wavevectors, with the long-ranged forces of the Born charges. A mode's diffusivity sums its couplings to the others by the heat flux, and we gave that sum's delta function a Gaussian's standard deviation of 1.1 meV, which is four spacings of the lower half of the modes. The modes have Bose–Einstein statistics, and the structure is frozen at every temperature. Anharmonicity, the long free paths of sound waves, any electrons' heat and a film's interfaces are left out.", "known_error": "It usually reads low, and it failed its check on films. For about 55 bulk oxide glasses at room temperature, it gave a median 0.8 of the measured value, and 0.65 to 1.1 for eight in ten. About a quarter of those were measured as diffusivities, which we multiplied by our own heat capacities. For 19 oxide and nitride films the median was 0.8 too, but that range was 0.5 to 1.6, and it predicted the changes between one laboratory's films no better than assuming none. In–Zn and In–Ga–Zn oxides read 0.45 to 0.75, and no oxide of Hf or Zr could be checked. Other temperatures are nearly unchecked, and the cold values can be much lower still, as Si₃N₄'s was at 100 K.", "at_300_k_w_per_m_k": 0.757, "along_x_y_and_z_at_300_k_w_per_m_k": [0.736, 0.752, 0.783], "by_temperature_w_per_m_k": {"100 K": 0.378, "150 K": 0.52, "200 K": 0.626, "250 K": 0.703, "300 K": 0.757, "400 K": 0.825, "500 K": 0.863, "600 K": 0.886}}, "dielectric_response": {"method": "Perturbation theory in r²SCAN+rVV10 by our DFT code, on a shifted 2×2×2 mesh, with the ions' part from the harmonic modes at Γ. One soft mode can dominate that part in a cell.", "known_error": "These weren't themselves checked against measurements. In 356 oxide cells both constants were a median 2% above those of a method in VASP, whose static constant erred by about 25% against measured oxides. That one was 1.6 to 1.8 times too high for five of nine films with much La or Zr, and only 0.4 to 0.6 of the four highest measured constants, those of Nb₂O₅, SrTa₂O₆, LaLuO₃ and a bismuth borate.", "electronic_dielectric_constant": 3.97, "static_dielectric_constant": 17.5, "mean_born_charges_e": {"Al": 2.84, "Hf": 4.75, "La": 4.15, "O": -2.39, "Y": 3.87}}, "run_times": ["r²SCAN+rVV10 relaxation, perturbation theory with a field and Allen–Feldman sums in our DFT code (99 atoms): 805 s on 16 vCPUs (AMD EPYC)."]}